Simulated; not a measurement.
{"formula": "RuSbO4", "space_group": "P2_1/c", "property": "orbital make-up of the electronic states", "method": {"name": "r²SCAN, with Löwdin's projections of the states", "program": "our DFT code", "known_error": "In our tests on 61 crystals, our DFT code and VASP agreed within 0.05 eV on a centre and 1 point on a share nine times in ten, but another choice of orbitals often changes a share by 10 to 60% of itself, and typically moves a centre by 0.1 eV, or by 0.3 for an early metal's d and 0.7 for a metal's p."}, "notes": ["Our DFT code projects the states on free atoms' orbitals, made orthogonal by Löwdin's method, and our own script averages over energy, so counts and shares are approximate.", "A shell's centre is the mean energy of the middle 80% of its filled states, over all its element's atoms, and its marks are the means around their 10% and 90% points. Its count includes its share of the bonds, so a formally empty shell has one too.", "What a shell has below the lowest energy that is counted, as in the 2s bands of N, O and F, is left out, so its count can be short.", "Energies are from the valence-band top, and states are counted down to −12 eV, or −17 for Sb 5s. A shell may have gaps between its marks, so its centre is a mean and needn't be a level. Weight in a distant band can pull a mark far out, and the centre too.", "The shares of the highest filled and the lowest empty state are means over any states that are degenerate with them. Those within 0.3 eV can differ, since a flatter band nearby can outweigh that state.", "The rest of the states lies in shells that aren't named, such as most elements' outer s, or in no orbital, as between the atoms. Most metals' empty p shells aren't projected on, so their neighbours' counts and shares take in part of that weight.", "These states are calculated without spin–orbit coupling, which would split Sb 5p.", "The remaining notes are on the crystal's structure and ground state.", "The magnetic orders were compared without spin–orbit coupling, which is strong on Ru, and can change which is lowest.", "r²SCAN can choose the wrong magnetic order, or give one to a crystal that really has none."], "caution": "The crystal's structure or ground state is in some doubt; see the notes after the results.", "structure": {"cell": {"a": 5.576, "b": 4.647, "c": 5.612, "beta": 111.58}, "sites": [["Ru", "2a", 0, 0, 0], ["Sb", "2d", 0.5, 0, 0.5], ["O", "4e", 0.156, 0.1913, 0.3517], ["O", "4e", 0.3519, 0.6979, 0.6616]], "relaxed_in": "r²SCAN", "starting_structure": "a calculated one from the Alexandria database"}, "values": {"filled_shells": {"Ru 4d": {"electrons_per_atom": 6.2, "centre_eV": -2.58, "lower_mark_eV": -7.1, "upper_mark_eV": -0.4}, "Sb 5s": {"electrons_per_atom": 0.8, "centre_eV": -9.93, "lower_mark_eV": -11.9, "upper_mark_eV": -2.4}, "Sb 5p": {"electrons_per_atom": 1.1, "centre_eV": -7.38, "lower_mark_eV": -9.2, "upper_mark_eV": -4.1}, "O 2p": {"electrons_per_atom": 5.0, "centre_eV": -5.29, "lower_mark_eV": -8.4, "upper_mark_eV": -3.0}}, "shares_within_0.3_eV_of_the_valence_band_top_percent": {"Ru 4d": 71, "O 2p": 24, "Sb 5p": 1, "Sb 5s": 1, "the rest": 2}, "shares_within_0.3_eV_of_the_conduction_band_bottom_percent": {"Ru 4d": 75, "O 2p": 21, "Sb 5p": 1, "Sb 5s": 1, "the rest": 2}, "shares_of_the_highest_filled_state_percent": {"Ru 4d": 72, "O 2p": 26, "Sb 5p": 1, "the rest": 2}, "shares_of_the_lowest_empty_state_percent": {"Ru 4d": 79, "O 2p": 18, "Sb 5p": 1, "the rest": 2}}, "ground_state": {"method": "r²SCAN", "program": "our DFT code", "energy_above_hull_meV_per_atom": 0, "magnetic_order": "antiferromagnetic"}, "notes_on_the_results": {"notes": ["The remaining notes are on the crystal's structure and ground state.", "Without a U, the gap in r²SCAN of a compound with moments on an open d shell can be several times too narrow."]}, "run_times": {"this_property": ["Our DFT code, r²SCAN single point with density of states (24 atoms, 126 k-points, 720-point k-mesh for the density of states, spin-polarised): 96 s on 16 vCPUs (AMD EPYC)."]}}